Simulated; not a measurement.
{"formula": "Li2NiH6", "space_group": "Fm-3m", "property": "electric field gradients and quadrupole couplings", "method": {"name": "r²SCAN", "program": "dft", "known_error": "In our tests on 74 crystals, 83 quadrupole couplings of various elements lay typically 10% from the measured ones, and within 25% four times in five, though small ones can be far off."}, "notes": ["The gradients are for atoms at rest. Vzz is the tensor's principal value of largest size. A coupling is the size of eQVzz/h, for the isotope's tabulated quadrupole moment Q (Stone, IAEA, INDC(NDS)-0833, 2021).", "Our tests had no ²H.", "The remaining notes are on the crystal's structure and ground state.", "The gap in r²SCAN is typically 20 to 30% too narrow, by our tests."], "structure": {"cell": {"a": 6.371}, "sites": [["Li", "8c", 0.25, 0.25, 0.25], ["Ni", "4a", 0, 0, 0], ["H", "24e", 0.2323, 0, 0]], "relaxed_in": "r²SCAN", "starting_structure": "a calculated one from the Alexandria database"}, "values": {"sites": {"Li": {"Vzz_1e21_V_per_m2": 0.0}, "Ni": {"Vzz_1e21_V_per_m2": 0.0}, "H": {"Vzz_1e21_V_per_m2": 1.15, "asymmetry": 0.0, "Vzz_axis": "along ⟨100⟩ (towards a neighbouring Ni)", "isotope": "2H", "quadrupole_coupling_size_MHz": 0.08, "highest_NQR_line_MHz": 0.06}}}, "ground_state": {"method": "r²SCAN", "program": "dft", "energy_above_hull_meV_per_atom": 8, "magnetic_order": "none"}, "notes_on_the_results": {"notes": ["Among the atoms of H, Vzz lies along 3 different directions."]}, "run_times": {"this_property": ["r²SCAN single point with electric field gradients (9 atoms, 8×8×8 k-mesh): 5 s on 4 vCPUs (Intel Xeon)."]}}